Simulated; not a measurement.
{"material": "amorphous Si₇₄Ba₁₅B₁₁ oxide", "nominal_atomic_percent": {"B": 3.94, "Ba": 5.37, "O": 64.22, "Si": 26.48}, "how_its_cells_were_made": "The learned potential PET-MAD-S 1.6 cooled 6 melts of about 100 atoms (starting temperature 4300 to 4500 K) at 120 K/ps, with its pressure corrected to DFT's, to 45% of their starting temperature, and then to 300 K in a few ps. VASP, in r²SCAN+rVV10 without spin, then relaxed each glass's atoms and volume at 0 K. Springs kept the hot anions from pairing. So fast a quench leaves more disorder than a real glass has, and the composition may really crystallise or unmix.", "cell": "Number 2 of 6. One cell's values scatter about the glass's.", "atoms_in_the_cell": {"B": 4, "Ba": 5, "O": 63, "Si": 26}, "structure": {"method": "A learned potential's quench, last relaxed in r²SCAN+rVV10 by our DFT code.", "cubic_cell_side_angstrom": 11.502, "positions_angstrom": {"B": [[4.99, 0.22, 6.48], [4.82, 1.32, 8.78], [7.58, 7.21, 6.89], [5.38, 1.12, 1.67]], "Ba": [[8.23, 2.38, 0.95], [4.2, 3.1, 4.11], [7.27, 4.95, 9.14], [8.35, 7.52, 0.8], [7.19, 9.55, 8.8]], "O": [[4.89, 6.09, 7.86], [4.23, 8.05, 0.9], [4.67, 1.17, 7.35], [4.64, 5.1, 5.33], [4.86, 2.79, 9.06], [0.36, 6.13, 6.3], [6.91, 6.15, 6.26], [2.16, 6.61, 1.74], [1.02, 2.74, 0.1], [10.05, 0.05, 0.21], [9.64, 0.06, 9.22], [6.02, 0.53, 9.29], [7.25, 0.02, 3.69], [8.75, 4.9, 1.89], [5.84, 2.29, 2.13], [7.6, 9.87, 1.58], [0.23, 4.78, 10.21], [1.82, 8.84, 0.42], [4.88, 7.75, 5.97], [0.55, 0.07, 1.91], [2.26, 6.45, 8.11], [9.6, 11.26, 2.73], [8.58, 2.54, 9.79], [0.94, 8.55, 7.18], [10.88, 9.29, 1.32], [2.39, 11.31, 3.77], [3.81, 5.09, 9.88], [11.25, 10.97, 6.69], [3.65, 3.08, 11.42], [9.58, 1.63, 7.36], [3.78, 0.7, 9.69], [11.44, 5.1, 1.87], [7.54, 8.48, 6.23], [11.17, 2.26, 9.37], [5.49, 0.77, 0.34], [5.0, 9.91, 10.64], [10.21, 3.12, 3.14], [11.17, 6.81, 8.71], [11.48, 3.65, 5.42], [5.18, 10.37, 6.77], [8.96, 9.36, 10.49], [10.32, 1.23, 4.98], [10.3, 5.57, 4.13], [10.14, 8.67, 6.02], [2.69, 1.56, 1.82], [1.01, 1.99, 3.74], [1.42, 5.39, 4.02], [5.42, 9.68, 4.24], [2.4, 4.07, 2.01], [5.12, 0.63, 5.14], [8.57, 9.25, 3.97], [9.27, 5.8, 10.4], [0.0, 9.85, 10.34], [2.65, 8.84, 2.94], [11.3, 7.24, 11.25], [0.69, 9.49, 4.68], [8.72, 10.87, 6.14], [4.87, 0.14, 2.54], [8.05, 7.13, 8.1], [3.83, 7.72, 9.76], [3.11, 9.53, 5.47], [2.13, 3.19, 9.26], [6.29, 7.59, 10.7]], "Si": [[0.27, 8.76, 0.01], [0.13, 5.23, 5.02], [0.05, 9.44, 6.18], [10.07, 4.74, 2.72], [10.64, 10.89, 1.58], [3.67, 6.37, 8.89], [5.67, 11.24, 3.86], [4.88, 8.28, 10.91], [2.74, 8.09, 1.51], [10.79, 6.12, 10.14], [5.01, 0.02, 10.5], [0.71, 3.26, 10.07], [0.81, 6.98, 7.61], [1.63, 0.82, 2.8], [3.62, 3.47, 9.84], [11.09, 2.48, 4.36], [9.96, 0.43, 6.35], [1.45, 5.34, 2.39], [9.67, 1.7, 9.01], [10.0, 10.53, 10.4], [2.41, 2.87, 0.9], [8.73, 9.32, 5.56], [5.27, 6.2, 6.25], [2.2, 9.75, 4.17], [8.18, 10.43, 2.9], [4.69, 9.27, 5.63]]}}, "density": {"method": "The volume that VASP's r²SCAN+rVV10 gave after the learned potential's quench.", "known_error": "It was 4% from the measured density (root mean square) in 45 oxide glasses and dense films.", "g_per_cm3": 2.69}, "thermal_conductivity": {"method": "Calculated by the harmonic theory of Allen and Feldman, in r²SCAN+rVV10 without spin, by our plane-wave PAW DFT code. That relaxed the cell's atoms again at its volume, to 0.003 eV/Å, and found its force constants by perturbation theory, at 500 eV and Γ. They were interpolated to 4×4×4 wavevectors, with the long-ranged forces of the Born charges. A mode's diffusivity sums its couplings to the others by the heat flux, and we gave that sum's delta function a Gaussian's standard deviation of 1.5 meV, which is four spacings of the lower half of the modes. The modes have Bose–Einstein statistics, and the structure is frozen at every temperature. Anharmonicity, the long free paths of sound waves, any electrons' heat and a film's interfaces are left out.", "known_error": "It usually reads low, and it failed its check on films. For about 55 bulk oxide glasses at room temperature, it gave a median 0.8 of the measured value, and 0.65 to 1.1 for eight in ten. About a quarter of those were measured as diffusivities, which we multiplied by our own heat capacities. For 19 oxide and nitride films the median was 0.8 too, but that range was 0.5 to 1.6, and it predicted the changes between one laboratory's films no better than assuming none. In–Zn and In–Ga–Zn oxides read 0.45 to 0.75, and no oxide of Hf or Zr could be checked. Other temperatures are nearly unchecked, and the cold values can be much lower still, as Si₃N₄'s was at 100 K.", "at_300_k_w_per_m_k": 0.731, "along_x_y_and_z_at_300_k_w_per_m_k": [0.464, 0.882, 0.848], "by_temperature_w_per_m_k": {"100 K": 0.392, "150 K": 0.523, "200 K": 0.614, "250 K": 0.681, "300 K": 0.731, "400 K": 0.802, "500 K": 0.847, "600 K": 0.877}}, "dielectric_response": {"method": "Perturbation theory in r²SCAN+rVV10 by our DFT code, on a shifted 2×2×2 mesh, with the ions' part from the harmonic modes at Γ. One soft mode can dominate that part in a cell.", "known_error": "These weren't themselves checked against measurements. In 356 oxide cells both constants were a median 2% above those of a method in VASP, whose static constant erred by about 25% against measured oxides. That one was 1.6 to 1.8 times too high for five of nine films with much La or Zr, and only 0.4 to 0.6 of the four highest measured constants, those of Nb₂O₅, SrTa₂O₆, LaLuO₃ and a bismuth borate.", "electronic_dielectric_constant": 2.27, "static_dielectric_constant": 5.45, "mean_born_charges_e": {"B": 2.14, "Ba": 2.55, "O": -1.64, "Si": 3.15}}, "run_times": ["r²SCAN+rVV10 relaxation, perturbation theory with a field and Allen–Feldman sums in our DFT code (98 atoms): 452 s on 16 vCPUs (AMD EPYC)."]}